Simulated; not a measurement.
{"formula": "GaSi3C3N", "space_group": "Pm", "property": "band gap under pressure", "method": {"name": "r²SCAN, from cells of slightly less and more volume with the shape and atoms relaxed, at 0 K", "program": "dft", "known_error": "In our tests of r²SCAN on nine mostly stiff crystals without moments, the gap's dE/d ln V was on average 1.0 eV from the measured one and its dE/dP 7 meV per GPa, though a soft crystal's error per GPa can be many times that."}, "notes": ["The remaining notes are on the crystal's structure and ground state.", "The gap in r²SCAN is typically 20 to 30% too narrow, by our tests."], "structure": {"cell": {"a": 5.072, "b": 3.092, "c": 5.364, "beta": 90.24}, "sites": [["Ga", "1a", 0, 0, 0], ["Si", "1a", 0.4933, 0, 0.6675], ["Si", "1b", 0.5005, 0.5, 0.1738], ["Si", "1b", 0.9893, 0.5, 0.5014], ["C", "1a", 0.3956, 0, 0.0061], ["C", "1a", 0.8629, 0, 0.652], ["C", "1b", 0.3637, 0.5, 0.5009], ["N", "1b", 0.8582, 0.5, 0.1903]], "relaxed_in": "r²SCAN", "starting_structure": "a calculated one from the Alexandria database"}, "values": {"gap_slope_with_pressure_meV_per_GPa": 9.5, "gap_slope_with_log_volume_eV": -2.1, "least_direct_gap_slope_with_log_volume_eV": -2.91, "hydrostatic_bulk_modulus_GPa": 221}, "ground_state": {"method": "r²SCAN", "program": "dft", "energy_above_hull_meV_per_atom": 43, "band_gap_eV": 3.03, "magnetic_order": "none"}, "notes_on_the_results": {"notes": ["With 2% less and more volume (steps of 0.02 in ln V), and the shape and atoms relaxed, the pressure changes by +4.59 and −4.24 GPa, which is a bulk modulus of 221 GPa. Each 1% of volume changes a by 0.33%, b by 0.34% and c by 0.33%, and the angles too.", "The r²SCAN gap changes by +42 meV when squeezed and by −42 meV when stretched, so dE/d ln V is −2.10 eV and dE/dP is 9.5 meV per GPa.", "The least direct gap changes by +56 meV when squeezed and by −60 meV when stretched, so its dE/d ln V is −2.91 eV and its dE/dP is 13.2 meV per GPa."]}, "run_times": {"this_property": ["r²SCAN relaxation in a fixed cell, 7 runs (8 atoms, 450 k-points): from 8 s (2 steps) to 18 s (4 steps) on 16 vCPUs (AMD EPYC), summing to 89 s.", "r²SCAN single point with band energies, 3 runs (8 atoms, bands at 96 k-points): from 9 s (120 k-points) to 10 s (108 k-points) on 4 vCPUs (AMD EPYC), summing to 29 s.", "Together these used 26 vCPU-minutes."]}}